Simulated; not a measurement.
{"formula": "BiNiNpO6", "space_group": "P-31c", "property": "electric field gradients and quadrupole couplings", "method": {"name": "r²SCAN+U (U = 2.4 eV on Ni and 1 eV on Np)", "program": "our DFT code", "known_error": "In our tests on 74 crystals, none a known magnet or with a U, 83 quadrupole couplings lay typically 10% from the measured ones, but small ones can be far off, and in four salts with nearly degenerate d orbitals Fe's Mössbauer splittings were mostly 1.6 to 3 times too large."}, "notes": ["The gradients are for atoms at rest. Vzz is the tensor's principal value of largest size. A coupling is the size of eQVzz/h, for the isotope's tabulated quadrupole moment Q (Stone, IAEA, INDC(NDS)-0833, 2021, and for Bi arXiv:2503.19488). The gradients are calculated with harder PAW data than usual, which can change the gradients at elements other than Bi by about a tenth.", "Spin–orbit coupling is left out, which can move the gradients at and beside Bi and Np. In our tests it moved some heavy elements' by next to nothing, and Bi's in Bi₂Se₃ by over half.", "The gradient at Ni is less sure than the known error says. In our repeats of gradients over 0.3 × 10²¹ V/m² that passed our other checks, our DFT code's and VASP's sizes differed by over a quarter at 17 of 48 sites of Ni and 12 of 44 of Ir, against 4% of all others.", "The gradients are those of the magnetic state, whose order, uneven filling of the orbitals or slight distortion can give a site a gradient or an asymmetry that the structure's symmetry forbids. Where it makes a site's atoms differ, the largest is given. An NQR line leaves out the hyperfine field of that order, which would split it.", "The remaining notes are on the crystal's structure and ground state.", "The ground state's two gaps alone don't show whether spin–orbit coupling has inverted the bands.", "In our tests on oxides of divalent Mn or Ni, the gap in r²SCAN with a U was mostly too narrow, by up to 1.8 eV.", "With spin–orbit coupling a gap in r²SCAN+U is usually too narrow, unless the bands are inverted, so it needn't be nearer the real one than the gap without.", "r²SCAN+U can choose the wrong magnetic order, or give one to a crystal that really has none."], "caution": "The crystal's structure or ground state is in some doubt; see the notes after the results.", "structure": {"cell": {"a": 5.301, "c": 10.117}, "sites": [["Bi", "2b", 0, 0, 0], ["Ni", "2c", "1/3", "2/3", 0.25], ["Np", "2d", "2/3", "1/3", 0.25], ["O", "12i", 0.0072, 0.3599, 0.6394]], "relaxed_in": "r²SCAN+U (U = 2.4 eV on Ni and 1 eV on Np)", "starting_structure": "a calculated one from the Alexandria database"}, "values": {"sites": {"Bi": {"Vzz_1e21_V_per_m2": -6.05, "asymmetry": 0.0, "Vzz_axis": "along c", "isotope": "209Bi", "quadrupole_coupling_size_MHz": 61.7, "highest_NQR_line_MHz": 10.3}, "Ni": {"Vzz_1e21_V_per_m2": -1.0, "asymmetry": 0.0, "isotope": "61Ni", "quadrupole_coupling_size_MHz": 3.92, "highest_NQR_line_MHz": 1.96}, "Np": {"Vzz_1e21_V_per_m2": null}, "O": {"Vzz_1e21_V_per_m2": -4.55, "asymmetry": 0.61, "isotope": "17O", "quadrupole_coupling_size_MHz": 2.81, "highest_NQR_line_MHz": 0.794}}}, "ground_state": {"method": "r²SCAN+U", "program": "our DFT code", "energy_above_hull_meV_per_atom": 86, "magnetic_order": "antiferromagnetic", "kind_of_order_is_decided_in_this_method": false}, "notes_on_the_results": {"notes": ["In 10²¹ V/m², Vzz comes out as +3.81 (asymmetry 0.00) at Np. That isn't given as a value, since the f shell may be partly filled, and this calculation can't be relied on for which of its orbitals are filled.", "By Löwdin's projections, Bi's p orbital along the axis of Vzz holds 0.49 electrons, and the two across it 0.47 each on average. These counts move charge from anions to cations, so they compare only between sites with like neighbours, and to about 0.03 electron. In our tests an imbalance of under 0.2 electron followed the gradient poorly.", "The remaining notes are on the crystal's structure and ground state.", "The magnetic order is undecided, since the lowest states are too close to rank with confidence.", "The gap depends on the order: in r²SCAN+U and on the same k-points, another state, with a net moment of 2.0 μB per formula unit, has a gap that is 0.18 eV narrower."]}, "run_times": {"this_property": ["Our DFT code, r²SCAN+U single point with electric field gradients (18 atoms, 196 k-points, spin-polarised, 800 eV cutoff): 96 s on 16 vCPUs (Intel Xeon).", "Our DFT code, r²SCAN+U single point (18 atoms, 196 k-points, spin-polarised): 46 s on 16 vCPUs (Intel Xeon).", "Together these used 38 vCPU-minutes."]}}